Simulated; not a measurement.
{"property": "XPS core-level shifts at a defect", "host": "bixbyite In₂O₃", "formula": "In2O3", "space_group": "Ia-3", "defect": "C on a site of O next to C on a site of O", "symbol": "C_O–C_O(+2)", "charge": 2, "series": ["Core-level shifts of the host's atoms around a guest on a site of O next to C on a site of O in bixbyite In₂O₃"], "method": "Every value is calculated by DFT, and not measured, in the plane-wave PAW program VASP 6.6.1. The cell has 160 sites, on a lattice from r²SCAN in our DFT code, with one mean-value k-point, a cutoff of 410 eV and the PAW files C, In_d and O. The start is the lowest state of this charge in an earlier search of many sites, shapes and spins, in r²SCAN and HSE06. Its relaxation is in the meta-GGA r²SCAN, as a closed shell. That state's bonds, charges and core levels are used to choose at most three atoms, within 5.5 Å of the defect. On that structure, r²SCAN, the screened hybrid HSE06 and the GGA PBEsol give each one's binding energy as the difference of two total energies (ΔSCF), without and with a whole core hole. Its electron leaves the cell, the valence electrons relax, and the atoms and the other core electrons are held. The hole has no spin, and there is no spin–orbit coupling. Such an energy holds a constant of the PAW file, so only its shift is given, from a reference in the same supercell. Our own code aligns each cell with the perfect one by its far atoms' core levels, and takes out the potential of a charged defect's images, as Kumagai and Oba's point charges (Phys. Rev. B 89, 195205) in the crystal's calculated static permittivity. Bader charges are from critic2, with the smooth valence density summed in the whole density's basins, so they can differ from all-electron ones. The warm-ups start from neutral atoms' density, which in a charged cell draws a harmless warning from VASP's mixer (BRMIX).", "definitions": "A positive shift is to a higher binding energy. It's that between two peaks of one sample, with one Fermi level, in the limit of few defects. A defect that moves the Fermi level also moves all the peaks together, which isn't counted. A charged defect's own potential is counted, with no screening by free carriers or by a nearby defect of the other sign. The initial-state part is from the Kohn–Sham core level in the ground state, and the screening part is the rest, which is negative where the electrons screen the hole better than at the reference. The final state is the one that an SCF with a closed shell reached, and there are no satellites, widths or intensities. Few atoms lie beside a dilute defect, so a shift doesn't show that its peak could be seen. A small v is a vacancy.", "lab_check": "This method missed its lab check, whose mark was a mean miss of 25%. On 36 shifts of a host's atom with one or two known bonds changed, r²SCAN's mean miss was 0.63 eV, or 56% of the measured shifts' mean size (59% in HSE06 and 52% in PBEsol). Of the 34 that were measured at 0.3 eV or more, it gave 33 the right sign and 1 almost no shift, but it gave the smaller shift of Si–H in silicon the wrong sign. All are lines of O, C, Si, Ge or As, so no metal's line was checked, and none was measured at a lone defect in a bulk crystal. They are of the same bond at a surface, at an interface or in a film, where its strain, screening and charge differ. Our shift was too large in 13 of the 14 where our defect was charged (mostly O–H), and too small in 15 of the 22 where it was neutral. On 6 shifts between two forms of a guest, mostly in heavily doped or implanted samples, r²SCAN's mean miss was 2.55 eV (89%), with every sign right. Most of that miss is from two shifts in SiO₂ between forms of opposite charge, which it made about 2.5 times too large.", "known_error": "In our tests in r²SCAN, a cell about twice as large moved 35 shifts at 16 charged defects by a mean 0.02 eV (1.5% of their mean size) and at most 0.08, and 12 shifts at 6 neutral ones by a mean 0.04 eV (6%) and at most 0.15, at a deep defect in silicon. A cutoff of 600 eV with harder PAW files for the light elements moved 20 shifts by a mean 0.01 eV (0.7%). Like atoms' core levels in the perfect cells differ by up to 0.04 eV, and mostly by under 0.01, so a shift of under 0.1 eV means little. Searching 61 defects again, with three times the random moves, found a lower state at 7 of their 183 stable charges (4%).", "lines": [{"line": "C 1s", "atom": "C1", "which": "the defect's own C", "neighbours_in_r²SCAN": "1 C at 1.26 Å and 2 In at 2.27 to 2.36 Å", "Bader_charge_in_r²SCAN_e": -0.6, "against": "the line of C_O(+2) in the same crystal", "no_value": {"r²SCAN": "Its reference gave no value. With the core hole, the electrons didn't pass our tests of convergence."}}, {"line": "In 3d", "atom": "In3", "which": "the In whose bonds the defect changes most, or one of several such, which is on or near a site of its own, 2.3 Å from the nearest part of the defect", "neighbours_in_r²SCAN": "4 O at 2.10 to 2.15 Å and 2 C at 2.27 Å", "Bader_charge_in_r²SCAN_e": 1.79, "against": "the line of In on the same kind of site in the perfect crystal", "shift_eV": {"r²SCAN": 1.1, "HSE06": 1.12, "PBEsol": 1.08}, "shift_from_the_mean_line_of_all_its_sites_eV": {"r²SCAN": 1.11, "HSE06": 1.14, "PBEsol": 1.09}, "agreement_between_methods": "The three methods agree on the sign. They span 0.04 eV, or 4% of their mean size.", "parts_in_r²SCAN_eV": {"initial_state": 1.27, "screening": -0.17}, "alignment_and_images_included_in_r²SCAN_eV": 0.59, "reference_sites_in_r²SCAN": [{"share": 0.25, "neighbours": "6 O at 2.18 Å", "Bader_charge_e": 1.94, "shift_from_the_mean_eV": -0.04}, {"is_this_atom's": true, "share": 0.75, "neighbours": "6 O at 2.13 to 2.23 Å", "Bader_charge_e": 1.93, "shift_from_the_mean_eV": 0.01}]}, {"line": "O 1s", "atom": "O14", "which": "of the O at and around the defect, the one with the largest initial-state shift, which is on or near a site of its own, 3.3 Å from the nearest part of the defect", "neighbours_in_r²SCAN": "4 In at 2.10 to 2.28 Å", "Bader_charge_in_r²SCAN_e": -1.27, "against": "the line of O in the perfect crystal", "shift_eV": {"r²SCAN": 1.09, "HSE06": 1.11, "PBEsol": 1.04}, "agreement_between_methods": "The three methods agree on the sign. They span 0.07 eV, or 6% of their mean size.", "parts_in_r²SCAN_eV": {"initial_state": 1.14, "screening": -0.05}, "alignment_and_images_included_in_r²SCAN_eV": 0.57, "reference_sites_in_r²SCAN": [{"neighbours": "4 In at 2.13 to 2.23 Å", "Bader_charge_e": -1.29}]}], "structure_in_r²SCAN": {"shape": "One C lies 0.92 Å from a 4-fold site of O, with 1 C at 1.26 Å, 3 In at 2.27 to 2.64 Å and 2 O at 2.85 to 2.87 Å. One C lies 0.91 Å from a 4-fold site of O, with 1 C at 1.26 Å, 3 In at 2.27 to 2.64 Å and 2 O at 2.85 to 2.87 Å. Those two atoms are 1.26 Å apart.", "largest_force_eV_per_Å": 0.04, "triplet_above_the_closed_shell_at_this_structure_and_k_point_eV": 2.36, "nearest_and_most_shifted_atoms": {"columns": "atom, x, y and z (Å from the defect's middle), Bader charge (e), and initial-state shift (eV; C 1s, In 3d and O 1s) from its own site in the perfect crystal, or for one of the defect's own atoms from its reference", "rows": ["C1 0.295 0.556 0.001 -0.60 -3.25", "C2 -0.295 -0.555 0.000 -0.60 -3.25", "In3 0.002 0.001 -2.184 +1.79 +1.27", "In4 0.054 -2.586 1.154 +1.90 +0.89", "In5 -0.050 2.588 1.153 +1.90 +0.89", "In6 -2.618 -0.255 1.211 +1.90 +0.92", "In7 2.622 0.258 1.212 +1.90 +0.92", "O8 -1.346 -1.545 2.458 -1.27 +0.82", "O9 1.350 1.548 2.457 -1.27 +0.83", "O10 -1.468 1.239 2.159 -1.27 +0.58", "O11 1.472 -1.237 2.159 -1.27 +0.58", "In12 -2.247 -2.628 -1.510 +1.89 +0.95", "In13 2.252 2.631 -1.511 +1.89 +0.95", "O14 -1.482 -1.240 -2.992 -1.27 +1.14", "O15 1.486 1.242 -2.991 -1.27 +1.14", "O16 -1.342 1.607 -2.665 -1.28 +0.73", "O17 -3.554 -1.511 -0.308 -1.27 +0.99", "O18 3.557 1.514 -0.308 -1.27 +0.99"]}, "references": {"C_O(+2)": "One C lies between the sites, with 2 O at 1.28 to 1.31 Å and 2 In at 2.21 to 2.59 Å. A 4-fold site of O is empty, 2.30 Å from the C. Of the host's other atoms, these have drawn apart: In–O from 2.23 to 3.11 Å and O–In from 2.18 to 2.90 Å."}, "primitive_cell_Å": ["5.0785 5.0785 5.0785", "5.0785 -5.0785 -5.0785", "-5.0785 5.0785 -5.0785"], "supercell_matrix": [[-1, 1, 0], [-1, -1, -2], [-1, -2, -1]], "nearest_image_Å": 14.4}, "run_times": ["r²SCAN relaxation in VASP, with core levels and a triplet's single point, 2 runs (160 atoms): 2,225 to 2,293 s each on 16 vCPUs (AMD EPYC).", "r²SCAN relaxation of the perfect cell in VASP, with core levels and Bader charges (160 atoms): 545 s on 16 vCPUs (AMD EPYC).", "r²SCAN single point in VASP, and its Bader charges in critic2, 3 runs (160 atoms): 380 to 965 s each on 16 vCPUs (AMD EPYC).", "r²SCAN single points without a core hole and with each, in VASP, from a semilocal warm-up, 4 runs (160 atoms): 1,473 to 5,791 s each on 16 vCPUs (AMD EPYC).", "r²SCAN single points without a core hole and with each, in VASP, from a semilocal warm-up (160 atoms): 2,080 s on 32 vCPUs (Intel Xeon).", "HSE06 single point without a core hole, in VASP, from a semilocal warm-up, 2 runs (160 atoms): 1,614 to 2,526 s each on 16 vCPUs (AMD EPYC, Intel Xeon).", "HSE06 single point with a core hole, in VASP, from a semilocal warm-up, 5 runs (160 atoms): 1,408 to 2,764 s each on 16 vCPUs (AMD EPYC, Intel Xeon).", "PBEsol single points without a core hole and with each, in VASP, from a semilocal warm-up, 3 runs (160 atoms): 446 to 1,416 s each on 16 vCPUs (AMD EPYC).", "PBEsol single point without a core hole, in VASP, from a semilocal warm-up (160 atoms): 215 s on 16 vCPUs (AMD EPYC)."]}